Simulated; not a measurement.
{"formula": "Sc5Mg4Zn2", "space_group": "Pbam", "property": "electric field gradients and quadrupole couplings", "method": {"name": "r²SCAN", "program": "dft", "known_error": "In our tests on 74 crystals, none a known magnet or with a U, 83 quadrupole couplings lay typically 10% from the measured ones, but small ones can be far off, and in four salts with nearly degenerate d orbitals Fe's Mössbauer splittings were mostly 1.6 to 3 times too large."}, "notes": ["The gradients are for atoms at rest. Vzz is the tensor's principal value of largest size. A coupling is the size of eQVzz/h, for the isotope's tabulated quadrupole moment Q (Stone, IAEA, INDC(NDS)-0833, 2021). A site's number counts its element's sites in the structure's order.", "The gradients are those of the magnetic state, whose order, uneven filling of the orbitals or slight distortion can give a site a gradient or an asymmetry that the structure's symmetry forbids. Where it makes a site's atoms differ, the largest is given. An NQR line leaves out the hyperfine field of that order, which would split it."], "caution": "Some of these results are doubtful; see the notes after them.", "structure": {"cell": {"a": 7.815, "b": 17.716, "c": 3.439}, "sites": [["Sc", "2a", 0, 0, 0], ["Sc", "4g", 0.1224, 0.4202, 0], ["Sc", "4g", 0.2497, 0.7164, 0], ["Mg", "4h", 0.0741, 0.8503, 0.5], ["Mg", "4h", 0.2048, 0.5669, 0.5], ["Zn", "4h", 0.0393, 0.3017, 0.5]], "relaxed_in": "r²SCAN", "starting_structure": "a calculated one from the Alexandria database"}, "values": {"sites": {"Sc1": {"Vzz_1e21_V_per_m2": -1.04, "asymmetry": 0.86, "Vzz_axis": "along c (towards a neighbouring Sc)", "isotope": "45Sc", "quadrupole_coupling_size_MHz": 5.51, "highest_NQR_line_MHz": 1.09}, "Sc2": {"Vzz_1e21_V_per_m2": 1.23, "asymmetry": 0.69, "Vzz_axis": "at 85° to its shortest bond (to Zn)", "isotope": "45Sc", "quadrupole_coupling_size_MHz": 6.55, "highest_NQR_line_MHz": 1.33}, "Sc3": {"Vzz_1e21_V_per_m2": 2.89, "asymmetry": 0.17, "Vzz_axis": "at 80° to its shortest bond (to Zn)", "isotope": "45Sc", "quadrupole_coupling_size_MHz": 15.4, "highest_NQR_line_MHz": 3.28}, "Mg1": {"Vzz_1e21_V_per_m2": -0.69, "asymmetry": 0.97, "isotope": "25Mg", "quadrupole_coupling_size_MHz": 3.33, "highest_NQR_line_MHz": 0.887}, "Mg2": {"Vzz_1e21_V_per_m2": -0.24, "asymmetry": 0.43, "isotope": "25Mg", "quadrupole_coupling_size_MHz": 1.18, "highest_NQR_line_MHz": 0.342}, "Zn": {"Vzz_1e21_V_per_m2": 2.71, "asymmetry": 0.56, "isotope": "67Zn", "quadrupole_coupling_size_MHz": 8.01, "highest_NQR_line_MHz": 2.28}}}, "ground_state": {"method": "r²SCAN", "program": "dft", "energy_above_hull_meV_per_atom": 22, "magnetic_order": "ferromagnetic", "kind_of_order_is_decided_in_this_method": false}, "notes_on_the_results": {"notes": ["At Sc1, a coarser mesh of k-points changes the gradient by 7%.", "At Mg1, Mg2 and Zn, a coarser mesh of k-points may change the gradient by up to a quarter, or by 0.04 × 10²¹ V/m² where it is small.", "Where the asymmetry is near 1, Vzz's sign and axis say little.", "The remaining notes are on the crystal's structure and ground state.", "The magnetic order is undecided, since the lowest states are too close to rank with confidence. DFT often gives a metal weak moments that the real one lacks, so this one's may not be real."]}, "run_times": {"this_property": ["r²SCAN single point with electric field gradients, 2 runs (22 atoms, spin-polarised): 3.0 min (200 k-points) and 3.8 min (420 k-points) on 16 vCPUs."]}}